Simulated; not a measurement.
{"formula": "TaW", "space_group": "P4/nmm", "property": "electric field gradients and quadrupole couplings", "method": {"name": "r²SCAN", "program": "dft", "known_error": "In our tests on 74 crystals, 83 quadrupole couplings of various elements lay typically 10% from the measured ones, and within 25% four times in five, though small ones can be far off."}, "notes": ["The gradients are for atoms at rest. Vzz is the tensor's principal value of largest size. A coupling is the size of eQVzz/h, for the isotope's tabulated quadrupole moment Q (Stone, IAEA, INDC(NDS)-0833, 2021).", "Spin–orbit coupling is left out, which can move the gradients at and beside Ta and W. In our tests it moved some heavy elements' by next to nothing, and Bi's in Bi₂Se₃ by over half.", "We haven't compared a gradient at W with measurement, so the known error doesn't cover it."], "caution": "Some of these results are doubtful; see the notes after them.", "values": {"sites": {"Ta": {"Vzz_1e21_V_per_m2": 5.57, "asymmetry": 0.0, "Vzz_axis": "along c", "isotope": "181Ta", "quadrupole_coupling_size_MHz": 427, "highest_NQR_line_MHz": 91.5}, "W": {"Vzz_1e21_V_per_m2": -3.58, "asymmetry": 0.0}}}, "structure": {"origin_choice": 2, "cell": {"a": 3.208, "c": 6.541}, "sites": [["Ta", "2c", 0.25, 0.25, 0.1316], ["W", "2c", 0.25, 0.25, 0.6177]], "relaxed_in": "r²SCAN", "starting_structure": "a calculated one from the Alexandria database"}, "ground_state": {"method": "r²SCAN", "program": "dft", "energy_above_hull_meV_per_atom": 24, "magnetic_order": "none"}, "notes_on_the_results": {"notes": ["By Löwdin's projections, Ta's d orbitals hold 4.12 electrons, and dxy + dx²−y² − (dxz + dyz)/2 − dz² is −0.01, with z along the axis of Vzz. These counts move charge from anions to cations, so they compare only between sites with like neighbours, and to about 0.03 electron. A positive imbalance makes Vzz more positive, but uneven p orbitals, which aren't counted, often outweigh it.", "At W, a coarser mesh of k-points may change the gradient by up to a quarter, or by 0.04 × 10²¹ V/m² where it is small.", "The remaining notes are on the crystal's structure and ground state.", "The crystal lies 24 meV per atom above another structure of this formula, one from OQMD in space group Imma."]}, "run_times": {"this_property": ["r²SCAN single point with electric field gradients (4 atoms, 14,872 k-points): 13 s on 16 vCPUs (AMD EPYC).", "r²SCAN single point with electric field gradients (4 atoms, 5,776 k-points): 9 s on 4 vCPUs (AMD EPYC).", "r²SCAN single point (4 atoms, 3,150 k-points): 13 s on 4 vCPUs (AMD EPYC).", "Together these used 4.9 vCPU-minutes."]}}